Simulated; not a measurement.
{"formula": "Sr2GdRuO6", "space_group": "P2_1/c", "property": "effective masses", "method": {"name": "r²SCAN without spin–orbit coupling or phonons, as the bare bands' conductivity masses, averaged over each edge's carriers at 300 K", "program": "The DFT code and BoltzTraP2 26.3.1", "known_error": "We have no test on magnets or on bands as narrow as its holes', whose masses depend strongly on the functional, and whose real carriers often hop as small polarons."}, "notes": ["A carrier's mass is the harmonic mean over directions.", "The distance to the next band is the least at one k-point, among the states within 0.1 eV of the edge.", "The masses are averaged over magnetic domains.", "Spin–orbit coupling on its heavy atoms can change the masses markedly.", "The moments are held in their order, which a real crystal may have lost at 300 K. Another order, even of nearly the same energy, can halve or double a heavy mass.", "The remaining notes are on the crystal's structure and ground state.", "r²SCAN can choose the wrong magnetic order, or give one to a crystal that really has none."], "caution": "Some of these results are doubtful; see the notes after them.", "structure": {"cell": {"a": 5.792, "b": 5.852, "c": 10.013, "beta": 124.9}, "sites": [["Sr", "4e", 0.2596, 0.0374, 0.7507], ["Gd", "2a", 0, 0, 0], ["Ru", "2d", 0.5, 0, 0.5], ["O", "4e", 0.1922, 0.0203, 0.2689], ["O", "4e", 0.2713, 0.6959, 0.0397], ["O", "4e", 0.3498, 0.23, 0.0422]], "relaxed_in": "r²SCAN", "starting_structure": "a calculated one from the Materials Project"}, "values": {"electron_mass_mₑ": 0.87, "electron_masses_by_direction_mₑ": {"at 3° from the normal to the ab plane": 0.58, "along b": 1.1, "at 3° from a": 1.2}, "electron_density_of_states_mass_mₑ": 1.9, "effective_density_of_conduction_states_at_300_K_per_cm3": 6.4e+19, "distance_to_the_next_conduction_band_of_its_spin_eV": 0.36, "hole_mass_mₑ": 3.3, "hole_masses_by_direction_mₑ": {"at 8° from the normal to the ab plane": 2.2, "along b": 4.1, "at 8° from a": 4.4}, "hole_density_of_states_mass_mₑ": 3.8, "effective_density_of_valence_states_at_300_K_per_cm3": 1.9e+20, "distance_to_the_next_valence_band_of_its_spin_eV": 0.06}, "ground_state": {"method": "r²SCAN", "program": "dft", "energy_above_hull_meV_per_atom": 0, "magnetic_order": "antiferromagnetic"}, "notes_on_the_results": {"notes": ["The gap of these bands, 1.08 eV, is well under HSE06's, 2.36, so their edges may be other states than the real ones, or have other shapes.", "The magnetic cell is twice as large as the crystal's primitive cell. That folds the bands, so the next band can be the same one, brought from another wavevector.", "The remaining notes are on the crystal's structure and ground state.", "In rougher runs, whose k-points may differ, another magnetic order has nearly the lowest one's energy, and a gap in r²SCAN that is about 0.4 eV wider.", "Without a U, the gap in r²SCAN of a compound with moments on an open d shell can be several times too narrow.", "The ground state leaves out spin–orbit coupling, which is strong on Ru, and can change or remove the moments, and with them the order and any gap."]}, "run_times": {"this_property": ["r²SCAN single point with band energies, 9 runs (40 atoms, 80 k-points, spin-polarised): from 2.0 min (bands at 50 k-points) to 4.8 min (bands at 143 k-points) on 16 vCPUs (AMD EPYC), summing to 24 min.", "BoltzTraP2, band interpolation and Boltzmann transport (40 atoms, 18 bands, 576 irreducible k-points): 6 s on 4 vCPUs (Intel Xeon).", "Together these used 6.3 vCPU-hours."]}}